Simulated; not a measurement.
{"material": "amorphous Y₀.₉La₀.₁O₁.₅ on Si₃Ge", "family": "amorphous insulators on silicon, germanium and other cubic channels", "design": {"channel": "Si3Ge", "host": "Y", "guest": "La", "share": 0.1, "nitrogen": 0}, "what": "one periodic stack of amorphous Y₀.₉La₀.₁O₁.₅ and Si₃Ge(001), with two interfaces", "formula": "La4Y40Ge24O82Si64", "method": "A stack is periodic, with two abrupt interfaces on Si₃Ge(001), and has no native oxide, interlayer, hydrogen or fixed charge. The insulator has just enough extra anions to take the electrons of the faces' cut bonds. The channel is an unstrained, ordered cell of eight atoms, and not a random alloy. The insulator was melted and quenched between the faces by the learned potential PET-MAD, with every mass set to 25 u, under restraints that keep the channel whole, its back bonds free of anions, the anions apart and the film unpolarised. Then r²SCAN relaxed it for up to about eight steps at one k-point, with the channel's inner planes held, and lined up the two sides by the potentials at their atoms. The insulator's edges are medians over 6 cells of the glass alone, which PET-MAD quenched and r²SCAN relaxed. They are from PBE0 with 1/ε∞ of exact exchange, in one snapshot of PET-MAD's zero-point and 300 K vibrations. The channel's edges are HSE06's at r²SCAN's lattice, with the valence edge raised as spin–orbit coupling raises r²SCAN's. The code is our DFT code, but for the channel's lattice and spin–orbit shift and the glass's ε∞, which are VASP's.", "check_against_measurements": {"summary": "This method failed its check, against internal photoemission from one group on 12 channels and photoemission from seven groups on silicon. Between channels, a change in the insulator's conduction edge over the channel's valence edge was 0.68 eV off (root mean square), where 0.5 was allowed and predicting no change gives 0.70. A change of insulator was 0.69 eV off for electrons, against 0.64, and 0.87 for holes, against 0.92. Without silica, both were about twice as far off as predicting no change. Against internal photoemission, the conduction edges of insulators other than silica lay 0.5 eV too low on silicon, on average, and 0.5 eV too high on germanium. Barriers for holes were 0.7 eV too high on average, and Al₂O₃'s and HfO₂'s on silicon 0.9 to 2.3 eV too high. Nine of the alloy channels weren't compared, SiGe among them. The channel's gap, which the barrier for electrons subtracts, is unchecked, as are the density, the permittivity and the bonds.", "properties": {}}, "caveats": ["The potential feels no long-range field, and it sets where the ions near the interface end up, and so the interface's dipole. Melting eight pairs again in r²SCAN moved their mean barriers by up to 0.7 eV, and the standard errors leave that out.", "A stack has a gap if r²SCAN gives it over 0.3 eV at its one k-point. The others are averaged in, and the mean is unsound if they are the majority.", "By our own rule, a cell is partly crystallised if its cations' strongest Bragg peak is over half a perfect crystal's. Glassy ones have 0.15 to 0.4 of it, and some lie between.", "The hybrid's gaps of these glasses can miss those of real films by about 2 eV either way. Silica's is 9.9 eV against a measured 8.9 (Afanas'ev and Stesmans, 2000)."], "against_photoemission": "This very pair wasn't compared. In the check's Y₂O₃ on Si, the insulator's conduction edge over the channel's valence edge is 0.13 eV below the median of 2 series of measurements (whose values span 0.4 eV), and the barrier for holes is 0.14 eV below the median of 2 series of measurements (whose values span 0.8 eV). This design may miss by another amount.", "this_stack": {"electron_barrier_ev": 1.997, "hole_barrier_ev": 2.65, "r2scan_gap_at_one_k_point_ev": 1.219}, "mean_of_all_stacks": {"electron_barrier_ev": 1.807, "hole_barrier_ev": 2.84, "percent_with_a_gap": 100.0}, "partly_crystallised": false, "strongest_bragg_peak_of_the_cations": 0.39, "mean_atom_of_the_channel_faces": {"bonds_to_insulator_anions": 2.0, "bonds_to_insulator_cations": 0.0, "bonds_along_the_face": 0.0, "share_with_under_four_bonds": 0.0}, "largest_force_left_ev_angstrom": 0.171, "quench_ps": 13.8, "structure_from_learned_potential": {"lattice_angstrom": [[10.99, 0.0, 0.0], [0.0, 10.99, 0.0], [0.0, 0.0, 31.411]], "sites_fractional": [["Si", 0.0315, 0.0187, 0.439], ["Si", 0.2297, 0.2319, 0.4431], ["Si", 0.9801, 0.4916, 0.4385], ["Si", 0.2841, 0.7688, 0.4402], ["Si", 0.4837, 0.9811, 0.4444], ["Si", 0.7804, 0.2844, 0.4318], ["Si", 0.5241, 0.5246, 0.4374], ["Si", 0.7272, 0.7333, 0.439], ["Ge", 0.1235, 0.3741, 0.3974], ["Si", 0.3787, 0.1284, 0.4003], ["Ge", 0.1337, 0.8719, 0.3966], ["Si", 0.3843, 0.6314, 0.3944], ["Ge", 0.6254, 0.3808, 0.3927], ["Si", 0.8897, 0.1311, 0.3939], ["Ge", 0.6208, 0.8773, 0.3957], ["Si", 0.8763, 0.6333, 0.3957], ["Si", 0.0057, 0.2538, 0.3489], ["Ge", 0.2558, 0.0048, 0.3515], ["Si", 0.0023, 0.7526, 0.3514], ["Ge", 0.2528, 0.5025, 0.3521], ["Si", 0.4988, 0.2484, 0.352], ["Ge", 0.7541, 0.0038, 0.3514], ["Si", 0.5017, 0.7527, 0.349], ["Ge", 0.7544, 0.5066, 0.3491], ["Si", 0.1236, 0.1264, 0.3061], ["Si", 0.3764, 0.3736, 0.3061], ["Si", 0.1236, 0.6264, 0.3061], ["Si", 0.3764, 0.8736, 0.3061], ["Si", 0.6236, 0.1264, 0.3061], ["Si", 0.8764, 0.3736, 0.3061], ["Si", 0.6236, 0.6264, 0.3061], ["Si", 0.8764, 0.8736, 0.3061], ["Si", 0.9986, 0.0014, 0.2634], ["Si", 0.2514, 0.2486, 0.2634], ["Si", 0.9986, 0.5014, 0.2634], ["Si", 0.2514, 0.7486, 0.2634], ["Si", 0.4986, 0.0014, 0.2634], ["Si", 0.7514, 0.2486, 0.2634], ["Si", 0.4986, 0.5014, 0.2634], ["Si", 0.7514, 0.7486, 0.2634], ["Ge", 0.1236, 0.3736, 0.2196], ["Si", 0.3764, 0.1264, 0.2196], ["Ge", 0.1236, 0.8736, 0.2196], ["Si", 0.3764, 0.6264, 0.2196], ["Ge", 0.6236, 0.3736, 0.2196], ["Si", 0.8764, 0.1264, 0.2196], ["Ge", 0.6236, 0.8736, 0.2196], ["Si", 0.8764, 0.6264, 0.2196], ["Si", 0.9986, 0.2486, 0.1749], ["Ge", 0.2514, 0.0014, 0.1749], ["Si", 0.9986, 0.7486, 0.1749], ["Ge", 0.2514, 0.5014, 0.1749], ["Si", 0.4986, 0.2486, 0.1749], ["Ge", 0.7514, 0.0014, 0.1749], ["Si", 0.4986, 0.7486, 0.1749], ["Ge", 0.7514, 0.5014, 0.1749], ["Si", 0.1236, 0.1264, 0.1312], ["Si", 0.3764, 0.3736, 0.1312], ["Si", 0.1236, 0.6264, 0.1312], ["Si", 0.3764, 0.8736, 0.1312], ["Si", 0.6236, 0.1264, 0.1312], ["Si", 0.8764, 0.3736, 0.1312], ["Si", 0.6236, 0.6264, 0.1312], ["Si", 0.8764, 0.8736, 0.1312], ["Si", 0.0005, 0.0006, 0.089], ["Si", 0.2502, 0.2491, 0.0879], ["Si", 0.9998, 0.5, 0.0866], ["Si", 0.2505, 0.748, 0.0868], ["Si", 0.4974, 0.0033, 0.0862], ["Si", 0.7519, 0.2491, 0.0863], ["Si", 0.5004, 0.4972, 0.0886], ["Si", 0.7498, 0.7516, 0.089], ["Ge", 0.1233, 0.369, 0.0421], ["Si", 0.3719, 0.1291, 0.042], ["Ge", 0.1146, 0.8691, 0.0437], ["Si", 0.3783, 0.6198, 0.0449], ["Ge", 0.6173, 0.3688, 0.0419], ["Si", 0.8865, 0.1276, 0.0441], ["Ge", 0.6244, 0.8736, 0.0436], ["Si", 0.8755, 0.6319, 0.0453], ["Si", 0.0219, 0.2284, 0.9962], ["Ge", 0.2304, 0.0079, 0.9985], ["Si", 0.9731, 0.7661, 0.9981], ["Ge", 0.2629, 0.4852, 0.9963], ["Si", 0.4724, 0.2662, 0.9954], ["Ge", 0.7746, 0.988, 0.0001], ["Si", 0.5168, 0.7265, 0.0029], ["Ge", 0.7351, 0.5229, 0.0008], ["O", 0.384, 0.3771, 0.9774], ["Y", 0.6646, 0.5974, 0.904], ["Y", 0.8979, 0.5727, 0.6088], ["O", 0.3955, 0.265, 0.7063], ["La", 0.726, 0.269, 0.9296], ["O", 0.0195, 0.2874, 0.5353], ["O", 0.8767, 0.8424, 0.7175], ["O", 0.4804, 0.4384, 0.6194], ["O", 0.5706, 0.1738, 0.628], ["O", 0.3591, 0.0995, 0.5743], ["O", 0.001, 0.971, 0.8871], ["O", 0.654, 0.9229, 0.5886], ["O", 0.5269, 0.5375, 0.7582], ["Y", 0.7111, 0.7295, 0.5493], ["Y", 0.0401, 0.7271, 0.7241], ["Y", 0.3937, 0.8367, 0.9047], ["Y", 0.2408, 0.952, 0.6214], ["O", 0.945, 0.289, 0.8639], ["Y", 0.2067, 0.6364, 0.8134], ["Y", 0.1738, 0.0884, 0.901], ["O", 0.902, 0.0794, 0.7601], ["Y", 0.8629, 0.6312, 0.8186], ["O", 0.4663, 0.4687, 0.4792], ["O", 0.2189, 0.5177, 0.9431], ["O", 0.259, 0.2851, 0.49], ["O", 0.1858, 0.5844, 0.744], ["O", 0.2158, 0.2957, 0.8912], ["Y", 0.7842, 0.9151, 0.8981], ["O", 0.7362, 0.2218, 0.4752], ["O", 0.8895, 0.7849, 0.5765], ["La", 0.3664, 0.8213, 0.7128], ["Y", 0.7916, 0.216, 0.7201], ["Y", 0.6089, 0.3526, 0.826], ["O", 0.8712, 0.8624, 0.9784], ["O", 0.384, 0.8736, 0.458], ["O", 0.7895, 0.547, 0.5457], ["O", 0.5581, 0.0207, 0.4872], ["O", 0.3643, 0.6097, 0.68], ["O", 0.8726, 0.3909, 0.4523], ["Y", 0.5693, 0.1106, 0.5612], ["Y", 0.0487, 0.408, 0.9023], ["Y", 0.5093, 0.6524, 0.634], ["O", 0.914, 0.5685, 0.7517], ["O", 0.2043, 0.1367, 0.6526], ["O", 0.1408, 0.1093, 0.8276], ["Y", 0.8678, 0.9853, 0.5913], ["Y", 0.3786, 0.4691, 0.901], ["La", 0.0374, 0.7531, 0.5218], ["O", 0.2254, 0.7812, 0.8666], ["O", 0.9632, 0.2974, 0.9562], ["O", 0.7564, 0.0551, 0.9495], ["O", 0.3262, 0.4757, 0.8332], ["O", 0.2051, 0.3984, 0.669], ["O", 0.6763, 0.2045, 0.865], ["O", 0.4766, 0.6496, 0.8814], ["O", 0.3479, 0.0104, 0.8662], ["Y", 0.2407, 0.9333, 0.8102], ["Y", 0.9747, 0.0012, 0.699], ["O", 0.7803, 0.9865, 0.8347], ["O", 0.0042, 0.2434, 0.6978], ["Y", 0.5032, 0.139, 0.7511], ["O", 0.2334, 0.7094, 0.4835], ["O", 0.1367, 0.8773, 0.6834], ["O", 0.6266, 0.3122, 0.5564], ["O", 0.0915, 0.7969, 0.7881], ["Y", 0.3529, 0.4648, 0.727], ["O", 0.7106, 0.7328, 0.7825], ["Y", 0.3656, 0.2497, 0.6318], ["Y", 0.9366, 0.1146, 0.8313], ["Y", 0.0482, 0.2533, 0.6239], ["Y", 0.3416, 0.7411, 0.5453], ["O", 0.1366, 0.1147, 0.4577], ["O", 0.0542, 0.0713, 0.5904], ["O", 0.5689, 0.7811, 0.6847], ["O", 0.4343, 0.7895, 0.9685], ["O", 0.0418, 0.704, 0.9592], ["O", 0.5393, 0.1998, 0.9574], ["Y", 0.7413, 0.9305, 0.7685], ["Y", 0.6054, 0.9747, 0.6567], ["O", 0.0297, 0.5869, 0.6652], ["Y", 0.7675, 0.0248, 0.4818], ["O", 0.3048, 0.0348, 0.7528], ["O", 0.6666, 0.2586, 0.7698], ["O", 0.9647, 0.9614, 0.4806], ["O", 0.5283, 0.6653, 0.5598], ["Y", 0.1552, 0.438, 0.53], ["O", 0.783, 0.4854, 0.9483], ["O", 0.705, 0.5884, 0.6361], ["O", 0.5863, 0.891, 0.8893], ["O", 0.2589, 0.9588, 0.9461], ["O", 0.7795, 0.095, 0.5434], ["O", 0.7626, 0.8021, 0.484], ["O", 0.0418, 0.5816, 0.8563], ["O", 0.0376, 0.5453, 0.4816], ["Y", 0.0464, 0.7656, 0.8947], ["O", 0.6195, 0.6353, 0.9796], ["O", 0.3634, 0.7632, 0.7884], ["O", 0.5507, 0.9753, 0.7886], ["O", 0.843, 0.061, 0.6532], ["O", 0.1935, 0.3408, 0.7605], ["O", 0.6615, 0.0599, 0.716], ["O", 0.3266, 0.7555, 0.6139], ["Y", 0.2617, 0.28, 0.8227], ["O", 0.0732, 0.5852, 0.5727], ["Y", 0.0541, 0.4395, 0.718], ["Y", 0.1786, 0.1409, 0.5397], ["Y", 0.5476, 0.0535, 0.8508], ["Y", 0.6691, 0.3623, 0.6291], ["O", 0.1217, 0.1285, 0.9772], ["Y", 0.214, 0.1829, 0.7185], ["Y", 0.4946, 0.4667, 0.5471], ["O", 0.6998, 0.5375, 0.8368], ["O", 0.187, 0.8758, 0.5518], ["O", 0.4076, 0.9733, 0.6639], ["O", 0.8356, 0.7267, 0.8824], ["O", 0.4496, 0.2259, 0.8144], ["O", 0.2133, 0.3083, 0.5843], ["La", 0.7133, 0.5949, 0.7174], ["Y", 0.533, 0.6727, 0.8094], ["O", 0.8697, 0.3659, 0.606], ["Y", 0.2161, 0.5671, 0.6295], ["Y", 0.8253, 0.339, 0.534], ["O", 0.6291, 0.6266, 0.4518], ["O", 0.5694, 0.4179, 0.8987], ["O", 0.7409, 0.3916, 0.693], ["O", 0.3099, 0.5455, 0.5578]]}, "structure_after_r2scan": {"lattice_angstrom": [[10.99, 0.0, 0.0], [0.0, 10.99, 0.0], [0.0, 0.0, 31.411]], "sites_fractional": [["Si", 0.0262, 0.0196, 0.4388], ["Si", 0.2275, 0.2319, 0.4454], ["Si", 0.9708, 0.4866, 0.4375], ["Si", 0.2739, 0.7671, 0.4389], ["Si", 0.4767, 0.9753, 0.4435], ["Si", 0.776, 0.2773, 0.4301], ["Si", 0.5247, 0.5266, 0.4368], ["Si", 0.7277, 0.7314, 0.4357], ["Ge", 0.1222, 0.3736, 0.3987], ["Si", 0.3771, 0.1298, 0.4016], ["Ge", 0.1275, 0.8729, 0.396], ["Si", 0.382, 0.6316, 0.3946], ["Ge", 0.6225, 0.3793, 0.3927], ["Si", 0.8888, 0.1302, 0.3927], ["Ge", 0.6177, 0.8769, 0.3949], ["Si", 0.8748, 0.6302, 0.3938], ["Si", 0.0066, 0.2541, 0.3488], ["Ge", 0.255, 0.0054, 0.3518], ["Si", 0.001, 0.7518, 0.3504], ["Ge", 0.2521, 0.5013, 0.3521], ["Si", 0.4968, 0.2476, 0.3516], ["Ge", 0.7535, 0.0029, 0.3508], ["Si", 0.4994, 0.7507, 0.3486], ["Ge", 0.7521, 0.5037, 0.3484], ["Si", 0.1236, 0.1264, 0.3061], ["Si", 0.3764, 0.3736, 0.3061], ["Si", 0.1236, 0.6264, 0.3061], ["Si", 0.3764, 0.8736, 0.3061], ["Si", 0.6236, 0.1264, 0.3061], ["Si", 0.8764, 0.3736, 0.3061], ["Si", 0.6236, 0.6264, 0.3061], ["Si", 0.8764, 0.8736, 0.3061], ["Si", 0.9986, 0.0014, 0.2634], ["Si", 0.2514, 0.2486, 0.2634], ["Si", 0.9986, 0.5014, 0.2634], ["Si", 0.2514, 0.7486, 0.2634], ["Si", 0.4986, 0.0014, 0.2634], ["Si", 0.7514, 0.2486, 0.2634], ["Si", 0.4986, 0.5014, 0.2634], ["Si", 0.7514, 0.7486, 0.2634], ["Ge", 0.1236, 0.3736, 0.2196], ["Si", 0.3764, 0.1264, 0.2196], ["Ge", 0.1236, 0.8736, 0.2196], ["Si", 0.3764, 0.6264, 0.2196], ["Ge", 0.6236, 0.3736, 0.2196], ["Si", 0.8764, 0.1264, 0.2196], ["Ge", 0.6236, 0.8736, 0.2196], ["Si", 0.8764, 0.6264, 0.2196], ["Si", 0.9986, 0.2486, 0.1749], ["Ge", 0.2514, 0.0014, 0.1749], ["Si", 0.9986, 0.7486, 0.1749], ["Ge", 0.2514, 0.5014, 0.1749], ["Si", 0.4986, 0.2486, 0.1749], ["Ge", 0.7514, 0.0014, 0.1749], ["Si", 0.4986, 0.7486, 0.1749], ["Ge", 0.7514, 0.5014, 0.1749], ["Si", 0.1236, 0.1264, 0.1312], ["Si", 0.3764, 0.3736, 0.1312], ["Si", 0.1236, 0.6264, 0.1312], ["Si", 0.3764, 0.8736, 0.1312], ["Si", 0.6236, 0.1264, 0.1312], ["Si", 0.8764, 0.3736, 0.1312], ["Si", 0.6236, 0.6264, 0.1312], ["Si", 0.8764, 0.8736, 0.1312], ["Si", 0.0011, 0.9988, 0.0891], ["Si", 0.2504, 0.2482, 0.0885], ["Si", 0.9988, 0.4997, 0.0869], ["Si", 0.2499, 0.7476, 0.0869], ["Si", 0.4974, 0.0019, 0.0864], ["Si", 0.7509, 0.2491, 0.0871], ["Si", 0.4997, 0.497, 0.0895], ["Si", 0.7498, 0.7509, 0.0881], ["Ge", 0.1203, 0.3658, 0.0434], ["Si", 0.3704, 0.1273, 0.0425], ["Ge", 0.1143, 0.8669, 0.043], ["Si", 0.3743, 0.6155, 0.0459], ["Ge", 0.6168, 0.3693, 0.0433], ["Si", 0.8818, 0.1245, 0.0453], ["Ge", 0.6203, 0.8714, 0.0425], ["Si", 0.8746, 0.628, 0.044], ["Si", 0.0158, 0.2254, 0.9987], ["Ge", 0.225, 0.0107, 0.9992], ["Si", 0.9716, 0.764, 0.9977], ["Ge", 0.2612, 0.4772, 0.9978], ["Si", 0.474, 0.2655, 0.9982], ["Ge", 0.7719, 0.9853, 0.0008], ["Si", 0.5109, 0.7208, 0.0036], ["Ge", 0.7296, 0.5199, 0.0003], ["O", 0.383, 0.3725, 0.979], ["Y", 0.6491, 0.5824, 0.9021], ["Y", 0.8653, 0.5459, 0.6075], ["O", 0.3681, 0.2395, 0.7069], ["La", 0.7246, 0.2591, 0.9287], ["O", 0.989, 0.2623, 0.5273], ["O", 0.8452, 0.8201, 0.7147], ["O", 0.4434, 0.4085, 0.6171], ["O", 0.5314, 0.1512, 0.6286], ["O", 0.3206, 0.0794, 0.5751], ["O", 0.9836, 0.9499, 0.886], ["O", 0.6212, 0.92, 0.5918], ["O", 0.5034, 0.5037, 0.7593], ["Y", 0.6856, 0.6801, 0.5356], ["Y", 0.9991, 0.694, 0.7233], ["Y", 0.3827, 0.8247, 0.9069], ["Y", 0.2077, 0.9291, 0.6187], ["O", 0.9587, 0.2448, 0.8691], ["Y", 0.1805, 0.6203, 0.8118], ["Y", 0.1589, 0.0745, 0.9], ["O", 0.8804, 0.0448, 0.7602], ["Y", 0.8494, 0.6167, 0.8164], ["O", 0.466, 0.4693, 0.4782], ["O", 0.2098, 0.5022, 0.9449], ["O", 0.2501, 0.2824, 0.4936], ["O", 0.1598, 0.5673, 0.7426], ["O", 0.2126, 0.2799, 0.8926], ["Y", 0.7734, 0.8961, 0.9002], ["O", 0.7272, 0.2099, 0.4725], ["O", 0.8436, 0.7568, 0.572], ["La", 0.3252, 0.783, 0.7074], ["Y", 0.7674, 0.1869, 0.7195], ["Y", 0.5909, 0.3369, 0.8246], ["O", 0.8654, 0.8582, 0.9801], ["O", 0.3735, 0.8716, 0.4562], ["O", 0.7683, 0.5112, 0.5429], ["O", 0.5481, 0.0087, 0.4876], ["O", 0.3403, 0.5762, 0.6784], ["O", 0.8628, 0.3868, 0.4498], ["Y", 0.5369, 0.0864, 0.5616], ["Y", 0.0446, 0.3894, 0.9042], ["Y", 0.483, 0.6216, 0.6315], ["O", 0.8792, 0.5324, 0.7492], ["O", 0.1616, 0.1054, 0.655], ["O", 0.1396, 0.0822, 0.8271], ["Y", 0.827, 0.9573, 0.5922], ["Y", 0.3641, 0.4524, 0.9003], ["La", 0.0111, 0.7413, 0.5207], ["O", 0.2123, 0.7764, 0.862], ["O", 0.9526, 0.2965, 0.9599], ["O", 0.7517, 0.0457, 0.9493], ["O", 0.3052, 0.4635, 0.8326], ["O", 0.1824, 0.3716, 0.6715], ["O", 0.6702, 0.1977, 0.8644], ["O", 0.4601, 0.6374, 0.8806], ["O", 0.3489, 0.002, 0.8705], ["Y", 0.2814, 0.9263, 0.8114], ["Y", 0.9544, 0.9728, 0.6999], ["O", 0.7551, 0.9692, 0.8359], ["O", 0.975, 0.2237, 0.7017], ["Y", 0.48, 0.1192, 0.7521], ["O", 0.2183, 0.7073, 0.4814], ["O", 0.1071, 0.8415, 0.686], ["O", 0.5927, 0.2852, 0.5552], ["O", 0.0101, 0.7293, 0.7935], ["Y", 0.3257, 0.4379, 0.727], ["O", 0.6826, 0.7102, 0.7809], ["Y", 0.3268, 0.2254, 0.6317], ["Y", 0.9293, 0.0798, 0.831], ["Y", 0.0015, 0.2115, 0.6276], ["Y", 0.3147, 0.7115, 0.5455], ["O", 0.135, 0.1123, 0.4571], ["O", 0.0205, 0.0408, 0.5873], ["O", 0.5322, 0.7552, 0.6817], ["O", 0.4188, 0.7754, 0.9703], ["O", 0.0371, 0.708, 0.957], ["O", 0.5457, 0.1983, 0.9615], ["Y", 0.7132, 0.9063, 0.769], ["Y", 0.5598, 0.9505, 0.6575], ["O", 0.9983, 0.5565, 0.6647], ["Y", 0.7579, 0.0149, 0.482], ["O", 0.2887, 0.0165, 0.75], ["O", 0.6503, 0.2252, 0.7718], ["O", 0.9615, 0.9669, 0.4816], ["O", 0.5035, 0.6326, 0.558], ["Y", 0.1144, 0.4183, 0.5311], ["O", 0.769, 0.4761, 0.9476], ["O", 0.6739, 0.5496, 0.6372], ["O", 0.5747, 0.8789, 0.8942], ["O", 0.2528, 0.958, 0.9472], ["O", 0.7565, 0.08, 0.5443], ["O", 0.7724, 0.7939, 0.481], ["O", 0.0286, 0.5529, 0.8594], ["O", 0.0198, 0.5404, 0.482], ["Y", 0.0318, 0.7465, 0.8904], ["O", 0.6132, 0.6312, 0.9797], ["O", 0.3383, 0.739, 0.7843], ["O", 0.5121, 0.9531, 0.7938], ["O", 0.8391, 0.0567, 0.6522], ["O", 0.1696, 0.3211, 0.7617], ["O", 0.6332, 0.0298, 0.7165], ["O", 0.2976, 0.7256, 0.6144], ["Y", 0.2443, 0.2649, 0.8235], ["O", 0.041, 0.5649, 0.5735], ["Y", 0.0285, 0.4138, 0.7182], ["Y", 0.138, 0.1252, 0.5385], ["Y", 0.5487, 0.0411, 0.8541], ["Y", 0.6334, 0.3337, 0.6281], ["O", 0.1133, 0.126, 0.978], ["Y", 0.1879, 0.1607, 0.7201], ["Y", 0.4506, 0.4287, 0.5443], ["O", 0.6805, 0.5199, 0.8354], ["O", 0.1605, 0.8442, 0.5534], ["O", 0.3674, 0.9462, 0.6614], ["O", 0.8196, 0.7086, 0.8817], ["O", 0.4306, 0.2102, 0.8146], ["O", 0.1642, 0.2858, 0.5867], ["La", 0.6813, 0.5581, 0.7172], ["Y", 0.5086, 0.6464, 0.8083], ["O", 0.8394, 0.3372, 0.6055], ["Y", 0.1856, 0.5355, 0.6288], ["Y", 0.7949, 0.3068, 0.5343], ["O", 0.6306, 0.6272, 0.4548], ["O", 0.5535, 0.4041, 0.8972], ["O", 0.6985, 0.3542, 0.6929], ["O", 0.2752, 0.5199, 0.5567]]}, "definitions": "The barrier for holes is the channel's valence edge less the insulator's, and that for electrons is the insulator's conduction edge less the channel's. By our own rule, the glass's valence edge passes over one filled level for every 20 anions, which in oxides usually puts it 0.2 to 0.7 eV under the highest, and with nitrogen can put it further. Its conduction edge passes over up to as many empty levels that are spread over fewer than ten atoms.", "run_times": ["r²SCAN and HSE06 on the channel's crystal in our DFT code (8 atoms): 120 s on 16 vCPUs (Intel Xeon).", "melt, quench and vibrations of the glass with PET-MAD, 6 runs (100 atoms): 885 to 1,551 s each on 4 vCPUs (AMD EPYC, Intel Xeon).", "r²SCAN relaxation of the glass in our DFT code, 6 runs (100 atoms): 104 to 495 s each on 16 vCPUs (AMD EPYC, Intel Xeon).", "levels of the glass in our DFT code, once with HSE06 and twice with dielectric-dependent PBE0, 6 runs (100 atoms): 211 to 516 s each on 16 vCPUs (AMD EPYC, Intel Xeon).", "melt and quench of the insulator on the channel with PET-MAD, 10 runs (214 atoms): 561 to 1,478 s each on 16 vCPUs (AMD EPYC, Intel Xeon).", "r²SCAN relaxation of the stack in our DFT code, 10 runs (214 atoms): 145 to 557 s each on 16 vCPUs (AMD EPYC, Intel Xeon)."]}